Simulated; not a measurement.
{"property": "adsorption energy", "adsorbate": "CCTBA", "adsorbate_name": "dicobalt hexacarbonyl tert-butylacetylene", "adsorbate_formula": "C12H10Co2O6", "surface": "bare Ru(0001)", "series": ["Adsorption of CCTBA on the close-packed faces of bare metals, changing the metal", "Adsorption of CCTBA on the metals, nitrides and oxides that meet in selective deposition, changing the surface", "Adsorption of CCTBA on Ru(0001), changing how the surface is ended"], "definition": "The energy of the slab with one adsorbate, less those of the relaxed clean slab and the free adsorbate, so that a negative one means binding. It has no zero-point, thermal or spin–orbit term.", "method": "Plane-wave PAW DFT, with a dipole correction and Gaussian smearing of 0.2 eV, extrapolated to none. r²SCAN+rVV10 relaxed the slabs at a cutoff of 570 eV with a shifted 2×2 mesh, and their energies are single points with a shifted 3×3 mesh. rev-vdW-DF2 and vdW-DF2 each relaxed the lowest structure and its references again, with no search of its own (so a looser form may be lower in it) and with the slab scaled to its own lattice, at 510 eV (570 for vdW-DF2). The free adsorbate is in a box, at Γ with 0.01 eV of smearing, relaxed from a conformer that the learned potential OrbMol chose. The DFT code's cutoffs are the middle of a smooth edge, and its single points have its search for lower electronic states. The slab's runs have no spin, and that with the adsorbate was tested for a magnetic state.", "slab": "The slab was cut from the bulk crystal, with 4 atomic layers. The lowest 2 are held at the bulk's places. Its pattern was then repeated in a wider cell. Its cell has 100 Ru, and one adsorbate on one side, which is 0.63 per nm².", "search": "The learned potential PET-MAD with D3 and another learned potential proposed poses from 240 starts and 64 further moves. DFT took a few steps in 14 trials, and went on to relax 3. The search was for the whole molecule, and didn't look for its reactions, whose products may lie much lower. A further search with PET-MAD, from 80 more starts, let the molecule's ligands slip on its metal, and DFT's trials include its best whole poses. Starts were put in contact, so a barrier may lie between the gas and a structure here.", "known_errors": "Against 16 measured energies of NH₃ and small organic molecules on Cu, Ag, Au and Pt, r²SCAN+rVV10 failed our check. It missed them by 0.22 eV on average (31% of their mean), always binding too strongly, and changes between like cases by 0.22 eV (42%). The other methods' errors in the energies were 11% in rev-vdW-DF2, 34% in vdW-DF2 and 55% in RPBE (4 cases). None of those adsorbates had Co. Against the RPA on its own structures, on Cu, Ru, Mo and TiN, r²SCAN+rVV10 bound molecules more strongly by 0.42 eV on average (44%, in 38 cases), and atoms and radicals by 0.45 eV (12%, in 17). rev-vdW-DF2 did so by 21% and 13%. In 70 random cases, two searches that were at least as thorough as this one differed by over 0.05 eV in five (by up to 1.2 eV, or about 50%), and in a sixth only one of them found a minimum with the molecule whole. So a lower structure is missed in a few per cent or more. In 25 cases, 1.3 to 2 times the area moved the energy by 0.02 eV on average (1%), and 0.19 at most. On ten metallic faces two more held layers moved CO's and O's energies by 0.06 eV on average (2%), and by 0.13 at most.", "notes": ["A ligand has slipped or loosened, so that 8 of the molecule's 10 Co–C bonds are still near a normal length."], "doubts": ["Some of these results are doubtful; see the notes after them."], "adsorption_energy_eV": {"r²SCAN+rVV10": -7.29, "rev-vdW-DF2": -6.53, "vdW-DF2": -2.52}, "agreement": "The 3 functionals agree on the sign. They span 4.77 eV, or 65% of r²SCAN+rVV10's value.", "in_r²SCAN+rVV10": {"geometry": {"about": "A bond here is a distance within 0.4 Å of the sum of two covalent radii, or 0.3 Å with H.", "binding": "5 of its C are each bonded to 3 Ru of the surface; 2 of its Co are each bonded to 2 Ru of the surface; 4 of its O are each bonded to 1 Ru of the surface; 1 of its H is bonded to 1 Ru of the surface. Within the adsorbate 2 Co–C bonds opened.", "bonds_to_the_surface": {"adsorbate C (which had bonds to 1 C, 1 H and 2 Co) to surface Ru": {"ang": [2.07, 2.08, 2.26], "bond_index_ICOBI": [0.55, 0.54, 0.23]}, "adsorbate Co (which had bonds to 5 C and 1 Co) to surface Ru": {"ang": [2.58, 2.58, 2.63, 2.63], "bond_index_ICOBI": [0.21, 0.22, 0.19, 0.19]}, "adsorbate C (which had bonds to 1 Co and 1 O) to surface Ru": {"ang": [2.12, 2.12, 2.15, 2.16, 2.16, 2.16, 2.17, 2.19, 2.19, 2.21, 2.28, 2.28], "bond_index_ICOBI": [0.48, 0.48, 0.44, 0.44, 0.32, 0.32, 0.43, 0.42, 0.28, 0.27, 0.33, 0.33]}, "adsorbate O (which had bonds to 1 C) to surface Ru": {"ang": [2.15, 2.15, 2.15, 2.15], "bond_index_ICOBI": [0.3, 0.3, 0.3, 0.29]}, "adsorbate H (which had bonds to 1 C) to surface Ru": {"ang": [1.86], "bond_index_ICOBI": [0.13]}}, "height_of_its_lowest_C_over_the_outermost_Ru_ang": 1.53, "its_most_changed_bonds_free_and_adsorbed_ang": {"Co–C": [[1.94, 2.613], [1.944, 2.591], [1.787, 1.897], [1.784, 1.894]], "Co–Co": [[2.445, 2.633]], "C–H": [[1.078, 1.185], [1.091, 1.088], [1.091, 1.088], [1.092, 1.094]]}, "largest_move_in_the_slab_but_for_H_ang": {"Ru": 0.17}, "shortest_distance_to_its_periodic_images_ang": 5.91}, "parts_of_the_energy_eV": {"straining_the_slab": 0.98, "straining_the_adsorbate": 7.86, "between_its_periodic_images_without_the_slab": -0.01, "joining_the_two_in_those_shapes": -16.12}, "rVV10's_term_within_the_whole_eV": -1.66, "bader_charges_e": {"net_on_the_adsorbate's_atoms": -2.38, "at_its_closest_bonds_before_and_after": {"adsorbate Co (which had bonds to 5 C and 1 Co)": [0.66, 0.62], "adsorbate O (which had bonds to 1 C)": [-1.19, -1.11], "adsorbate C (which had bonds to 1 C, 1 H and 2 Co)": [-0.32, -0.42], "adsorbate C (which had bonds to 1 Co and 1 O)": [1.02, 0.42]}}, "dipole_of_the_free_adsorbate_debye": 2.81, "work_function_clean_and_covered_eV": [5.15, 5.12], "d_band_centre_of_the_clean_site_from_the_fermi_level_eV": {"Ru": -1.58}, "other_relaxed_structures": [{"binding": "It is split into C10H10Co2O4 (bonded to the surface's Ru) and 2 × CO (bonded to the surface's Ru). Within the adsorbate 3 Co–C bonds opened.", "energy_from_the_same_zero_eV": -6.94}], "structure": {"about": "In Å, from the slab's nearest atom, with z along the outward normal.", "cell_ang": [[13.485, 0.0, 0.0], [-6.743, 11.678, 0.0], [0.0, 0.0, 30.0]], "adsorbate": ["C -1.38 0.73 4.20", "C -1.36 -0.81 4.10", "C 0.11 -1.30 4.07", "C -2.00 -1.40 5.36", "C -2.04 -1.21 2.79", "C -1.41 -0.81 1.57", "Co -3.91 -0.75 2.23", "C -4.61 -0.39 3.79", "O -5.18 -0.09 4.73", "C -5.50 -1.54 1.55", "O -6.48 -2.08 2.09", "C -3.92 0.96 1.60", "O -3.93 2.09 2.11", "Co -2.61 -3.03 2.22", "C -1.13 -3.89 1.61", "O -0.16 -4.47 2.12", "C -2.75 -3.83 3.77", "O -2.88 -4.50 4.69", "C -4.09 -4.00 1.53", "O -5.05 -4.57 2.07", "H -0.78 1.04 5.06", "H -2.40 1.10 4.34", "H -0.96 1.20 3.31", "H 0.71 -0.79 3.31", "H 0.57 -1.09 5.04", "H 0.16 -2.37 3.89", "H -3.08 -1.38 5.34", "H -1.68 -2.43 5.53", "H -1.68 -0.82 6.23", "H -0.42 -0.20 1.80"], "nearest_atoms_of_the_slab": ["Ru 0.00 0.00 0.00", "Ru -2.64 0.02 0.12", "Ru -1.30 -2.30 0.12", "Ru -2.67 -4.70 0.14", "Ru -5.41 0.04 0.14", "Ru -5.44 -4.73 -0.03", "Ru -4.05 2.40 -0.01", "Ru 0.06 -4.71 -0.01", "Ru -6.81 -2.34 -0.03", "Ru -4.07 -2.35 0.14", "Ru -1.32 2.39 -0.04", "Ru 1.41 -2.33 -0.03", "Ru -4.04 -7.04 -0.03", "Ru -8.12 0.02 -0.03", "Ru -1.35 -7.04 -0.03", "Ru -6.78 2.35 -0.03", "Ru -2.68 4.69 -0.04", "Ru 2.72 -4.66 -0.04", "Ru 1.36 2.35 -0.03", "Ru -4.02 -3.89 -2.08", "Ru -5.38 -1.53 -2.08", "Ru 2.71 0.01 -0.03", "Ru -6.75 -7.03 -0.04", "Ru 1.35 -7.00 -0.05", "Ru -9.47 -2.33 -0.04", "Ru -4.06 0.78 -2.12", "Ru -8.12 -4.68 -0.04", "Ru -1.36 -3.90 -2.11"]}}, "as_the_other_functionals_relaxed_it": {"rev-vdW-DF2": {"lattice_longer_by_percent": 0.5, "bond_from_its_C_to_Ru_ang": 2.08}, "vdW-DF2": {"lattice_longer_by_percent": 3.6, "binding": "5 of its C are each bonded to 3 Ru of the surface; 1 of its Co is bonded to 1 Ru of the surface; 1 of its Co is bonded to 2 Ru of the surface; 4 of its O are each bonded to 1 Ru of the surface; 1 of its H is bonded to 1 Ru of the surface. Within the adsorbate 2 Co–C bonds opened.", "bond_from_its_C_to_Ru_ang": 2.15}}, "orbital_levels_from_the_vacuum_eV": {"about": "An empty level within 1.2 eV of the vacuum is left out.", "r²SCAN+rVV10": {"free_adsorbate": {"highest_filled": -6.08, "lowest_empty": -3.33}}}, "notes_on_the_results": {"doubts": ["It counts as whole, but has 2 Co–C bonds stretched by over 18%, and so has gone part of the way to a reaction."]}, "runs_below": "They are those on the slab with its adsorbate, and any that ran out of memory. The references' had like inputs, and are left out with their warnings. The first steps were stopped after six on purpose, which the DFT code can call a failure.", "run_times": ["relaxations with a learned potential, and not DFT (130 atoms): 63 s on one shared H100.", "search for poses with the learned potential PET-MAD-S 1.6.0 and D3, 2 runs (130 atoms): 1,541 to 1,995 s each on 16 vCPUs (AMD EPYC).", "run in the DFT code that needed more memory, 9 runs: 77 to 555 s each on 8 vCPUs (AMD EPYC, Intel Xeon).", "r²SCAN+rVV10 first steps from several poses in the DFT code, 4 runs (130 atoms): 1,154 to 2,131 s each on 16 vCPUs (AMD EPYC).", "r²SCAN+rVV10 relaxation, 3 runs (130 atoms): 551 to 1,492 s each on 16 vCPUs (AMD EPYC).", "r²SCAN+rVV10 single point (130 atoms): 1,822 s on 32 vCPUs (Intel Xeon).", "r²SCAN+rVV10 single point (130 atoms): 1,019 s on 16 vCPUs (AMD EPYC).", "rev-vdW-DF2 relaxation (130 atoms): 385 s on 8 vCPUs (AMD EPYC).", "rev-vdW-DF2 single point (130 atoms): 225 s on 16 vCPUs (AMD EPYC).", "vdW-DF2 relaxation (130 atoms): 747 s on 16 vCPUs (AMD EPYC).", "vdW-DF2 single point (130 atoms): 260 s on 32 vCPUs (Intel Xeon)."]}